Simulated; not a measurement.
{"formula": "Ca6Al7O16", "space_group": "I-43d", "property": "surface energy and work function", "of": {"face": "(1 1 0)", "terminations": ["O, with CaAlO at 0.45 Å, CaO at 0.61 Å, half a plane of O at 0.80 Å and Al at 1.28 Å beneath it as cut", "half a plane of O, with O at 0.95 Å beneath it as cut"]}, "method": {"name": "r²SCAN on a slab", "program": "dft", "known_error": "In our r²SCAN tests, work functions were 0.2 eV too low on average and up to 0.7 (37 faces of 16 crystals), and five elements' mean surface energies within 21% of measurement; compounds' are untested."}, "notes": ["The surface stress is rough: in our test on one face of a metal, it went from 0.8 to 1.9 N/m with the mesh and the thickness.", "The cut isn't flat, but goes round some atoms.", "The cut breaks 9.8 Ca–O (2.37 to 2.49 Å) and 3.9 Al–O (1.74 to 1.78 Å) bonds per nm², for the two new faces together.", "The slab's two sides differ, so its energy and stress are their means, and any pair of numbers is in the order of the terminations.", "The slab is bare and stoichiometric. A learned potential (PET-OMat) chose its cut and starting positions, from which r²SCAN relaxed it, with its middle held. A reconstruction may have been missed, and no other thickness was tried."], "structure": {"cell": {"a": 11.996}, "sites": [["Ca", "24d", 0.1119, 0, 0.25], ["Al", "12a", 0.375, 0, 0.25], ["Al", "16c", 0.233, 0.233, 0.233], ["O", "16c", 0.0661, 0.0661, 0.0661], ["O", "48e", 0.0353, 0.0558, 0.65]], "relaxed_in": "r²SCAN", "starting_structure": "a calculated one from the Materials Project", "slab": {"atoms": 116, "thickness_A": 17.0, "surface_cell": {"a": 10.39, "b": 10.39, "gamma": 109.5}}}, "values": {"mean_surface_energy_J_per_m2": 1.25, "work_function_eV": [2.93, 3.63], "mean_tensile_surface_stress_averaged_over_directions_N_per_m": 0.5, "outer_atoms_move_out_from_slab_middle_A": [{"O": -0.06}, {"O": -0.24}]}, "measured": ["Measured on Ca24Al28O64 (C12A7 electride, I-43d): work function 2.4 eV.", "Measured on Ca12Al14O32 (I-43d): work function 2.4 eV (electride C12A7:e-).", "Measured on Ca24Al28O64 (I-43d): work function 2.4 eV (crystalline C12A7 electride)."], "ground_state": {"method": "r²SCAN", "program": "dft", "energy_above_hull_meV_per_atom": 0, "magnetic_order": "none"}, "notes_on_the_results": {"notes": ["Another cut of this face gives 1.24 J/m², as the mean of its two sides.", "The remaining notes are on the crystal's structure and ground state.", "The ground state's Fermi level lies about 0.9 eV above a gap of about 4.0 eV, with 2 electrons between them for every 58 atoms."]}, "run_times": {"this_property": ["The learned potential PET-OMat, first guess at the structure, which DFT may not use (58 atoms): 12 s on 4 vCPUs (AMD EPYC).", "The learned potential PET-OMat, screening and relaxations of candidate slabs, 6 runs: from 10 s (at most 112 atoms) to 10 min (at most 200 atoms, 5 faces) on 16 vCPUs, summing to 19 min.", "r²SCAN relaxation in a fixed cell, 4 runs (cell with vacuum): from 3.0 min (116 atoms, 16 k-points, 6 steps) to 9.9 min (174 atoms, 12 k-points, 8 steps) on 16 vCPUs (AMD EPYC), summing to 24 min.", "r²SCAN single point, 7 runs: from 2.8 min (58 atoms, 288 k-points) to 11 min (174 atoms, 24 k-points, cell with vacuum) on 16 vCPUs (AMD EPYC), summing to 38 min.", "Together these used 22 vCPU-hours.", "These runs were for 4 cuts of its faces together."]}}